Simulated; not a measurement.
{"formula": "C10H11N3OS", "space_group": "P-1", "property": "electric field gradients and quadrupole couplings", "method": {"name": "r²SCAN+rVV10", "program": "dft", "known_error": "In our tests on 74 crystals, 83 quadrupole couplings of various elements lay typically 10% from the measured ones, and within 25% four times in five, though small ones can be far off."}, "notes": ["The gradients are for atoms at rest. Vzz is the tensor's principal value of largest size. A coupling is the size of eQVzz/h, for the isotope's tabulated quadrupole moment Q (Stone, IAEA, INDC(NDS)-0833, 2021). A site's number counts its element's sites in the structure's order.", "Our tests had no ²H, and no ¹⁴N in a molecule. Where water or a CH₃, NH₃ or NH₄ group turns, a measured coupling is an average, and can be far smaller.", "The remaining notes are on the crystal's structure and ground state.", "In a crystal of molecules, the gap in r²SCAN+rVV10 was typically 35 to 45% narrower than by G₀W₀ in our tests."], "caution": "Some of these results are doubtful; see the notes after them.", "values": {"sites": {"C1": {"Vzz_1e21_V_per_m2": -2.39, "asymmetry": 0.05}, "C2": {"Vzz_1e21_V_per_m2": 3.27, "asymmetry": 0.65}, "C3": {"Vzz_1e21_V_per_m2": -2.56, "asymmetry": 0.27}, "C4": {"Vzz_1e21_V_per_m2": 1.75, "asymmetry": 0.92}, "C5": {"Vzz_1e21_V_per_m2": 0.88, "asymmetry": 0.8}, "C6": {"Vzz_1e21_V_per_m2": 3.32, "asymmetry": 0.08}, "C7": {"Vzz_1e21_V_per_m2": 4.41, "asymmetry": 0.23}, "C8": {"Vzz_1e21_V_per_m2": 3.0, "asymmetry": 0.19}, "C9": {"Vzz_1e21_V_per_m2": 3.93, "asymmetry": 0.05}, "C10": {"Vzz_1e21_V_per_m2": 0.65, "asymmetry": 0.36}, "H1": {"Vzz_1e21_V_per_m2": 2.75, "asymmetry": 0.07, "isotope": "2H", "quadrupole_coupling_size_MHz": 0.19, "highest_NQR_line_MHz": 0.146}, "H2": {"Vzz_1e21_V_per_m2": 2.75, "asymmetry": 0.04, "isotope": "2H", "quadrupole_coupling_size_MHz": 0.19, "highest_NQR_line_MHz": 0.144}, "H3": {"Vzz_1e21_V_per_m2": 2.74, "asymmetry": 0.02, "isotope": "2H", "quadrupole_coupling_size_MHz": 0.189, "highest_NQR_line_MHz": 0.143}, "H4": {"Vzz_1e21_V_per_m2": 2.72, "asymmetry": 0.11, "isotope": "2H", "quadrupole_coupling_size_MHz": 0.188, "highest_NQR_line_MHz": 0.146}, "H5": {"Vzz_1e21_V_per_m2": 2.87, "asymmetry": 0.05, "isotope": "2H", "quadrupole_coupling_size_MHz": 0.198, "highest_NQR_line_MHz": 0.151}, "H6": {"Vzz_1e21_V_per_m2": 2.6, "asymmetry": 0.08, "isotope": "2H", "quadrupole_coupling_size_MHz": 0.18, "highest_NQR_line_MHz": 0.138}, "H7": {"Vzz_1e21_V_per_m2": 2.78, "asymmetry": 0.02, "isotope": "2H", "quadrupole_coupling_size_MHz": 0.192, "highest_NQR_line_MHz": 0.145}, "H8": {"Vzz_1e21_V_per_m2": 2.86, "asymmetry": 0.05, "isotope": "2H", "quadrupole_coupling_size_MHz": 0.197, "highest_NQR_line_MHz": 0.15}, "H9": {"Vzz_1e21_V_per_m2": 2.83, "asymmetry": 0.02, "isotope": "2H", "quadrupole_coupling_size_MHz": 0.195, "highest_NQR_line_MHz": 0.148}, "H10": {"Vzz_1e21_V_per_m2": 2.76, "asymmetry": 0.02, "isotope": "2H", "quadrupole_coupling_size_MHz": 0.191, "highest_NQR_line_MHz": 0.144}, "H11": {"Vzz_1e21_V_per_m2": 2.8, "asymmetry": 0.04, "isotope": "2H", "quadrupole_coupling_size_MHz": 0.194, "highest_NQR_line_MHz": 0.147}, "O": {"Vzz_1e21_V_per_m2": 18.0, "asymmetry": 0.37, "isotope": "17O", "quadrupole_coupling_size_MHz": 11.1, "highest_NQR_line_MHz": 3.26}, "N1": {"Vzz_1e21_V_per_m2": -10.2, "asymmetry": 0.29, "Vzz_axis": "at 57° to its shortest bond (to C)", "isotope": "14N", "quadrupole_coupling_size_MHz": 5.04, "highest_NQR_line_MHz": 4.14}, "N2": {"Vzz_1e21_V_per_m2": -6.14, "asymmetry": 0.26, "Vzz_axis": "at 90° to its shortest bond (to C)", "isotope": "14N", "quadrupole_coupling_size_MHz": 3.03, "highest_NQR_line_MHz": 2.47}, "N3": {"Vzz_1e21_V_per_m2": 11.8, "asymmetry": 0.63, "Vzz_axis": "at 63° to its shortest bond (to C)", "isotope": "14N", "quadrupole_coupling_size_MHz": 5.85, "highest_NQR_line_MHz": 5.31}, "S": {"Vzz_1e21_V_per_m2": 20.8, "asymmetry": 0.74, "isotope": "33S", "quadrupole_coupling_size_MHz": 34.8, "highest_NQR_line_MHz": 18.9}}}, "structure": {"cell": {"a": 7.638, "b": 8.76, "c": 9.221, "alpha": 114.67, "beta": 110.93, "gamma": 94.53}, "sites": [["C", "2i", 0.0663, 0.4167, 0.323], ["C", "2i", 0.0817, 0.2912, 0.8905], ["C", "2i", 0.0967, 0.8606, 0.8382], ["C", "2i", 0.1547, 0.0504, 0.9096], ["C", "2i", 0.2276, 0.2108, 0.5611], ["C", "2i", 0.2589, 0.4, 0.0314], ["C", "2i", 0.2467, 0.2198, 0.406], ["C", "2i", 0.3347, 0.1487, 0.0536], ["C", "2i", 0.3871, 0.327, 0.1147], ["C", "2i", 0.3873, 0.1395, 0.6447], ["H", "2i", 0.0226, 0.6577, 0.1791], ["H", "2i", 0.0846, 0.1269, 0.5147], ["H", "2i", 0.2342, 0.3405, 0.6569], ["H", "2i", 0.2629, 0.0972, 0.3194], ["H", "2i", 0.2947, 0.5383, 0.0736], ["H", "2i", 0.3708, 0.3263, 0.4518], ["H", "2i", 0.3614, 0.0013, 0.5557], ["H", "2i", 0.4308, 0.0865, 0.1142], ["H", "2i", 0.3937, 0.1533, 0.7697], ["H", "2i", 0.4696, 0.7922, 0.3291], ["H", "2i", 0.5261, 0.4063, 0.2261], ["O", "2i", 0.1087, 0.6036, 0.8006], ["N", "2i", 0.0298, 0.1196, 0.8294], ["N", "2i", 0.0768, 0.254, 0.2984], ["N", "2i", 0.2124, 0.7808, 0.9026], ["S", "2i", 0.2258, 0.6077, 0.4666]], "relaxed_in": "r²SCAN+rVV10", "starting_structure": "a measured one from the Crystallography Open Database"}, "ground_state": {"method": "r²SCAN+rVV10", "program": "dft", "energy_above_hull_meV_per_atom": 263, "magnetic_order": "none"}, "notes_on_the_results": {"notes": ["By Löwdin's projections, N1's p orbital along the axis of Vzz holds 1.62 electrons, and the two across it 1.14 each on average; N2's p orbital along the axis of Vzz holds 1.48 electrons, and the two across it 1.19 each on average; N3's p orbital along the axis of Vzz holds 0.84 electrons, and the two across it 1.39 each on average. These counts move charge from anions to cations, so they compare only between sites with like neighbours, and to about 0.03 electron. In our tests such counts followed large changes of a gradient, but not always those of about 10%.", "Where the asymmetry is near 1, Vzz's sign and axis say little."]}, "run_times": {"this_property": ["r²SCAN+rVV10 single point with electric field gradients (52 atoms, 80 k-points): 23 s on 16 vCPUs (AMD EPYC).", "r²SCAN+rVV10 single point (52 atoms, 80 k-points): 30 s on 16 vCPUs (AMD EPYC).", "Together these used 14 vCPU-minutes."]}}